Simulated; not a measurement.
{"formula": "Cu2HgSnTe4", "space_group": "I-42m", "property": "Seebeck coefficient against doping and temperature", "of": {"carriers": "electrons"}, "method": {"name": "Boltzmann equation at a constant relaxation time, on HSE06's bands with spin–orbit coupling, as our own script fitted them to its levels and r²SCAN's", "program": "The DFT code and BoltzTraP2 26.3.1", "known_error": "In our tests on five undoped semimetals at 300 K, it had the wrong sign in two, and missed the measured coefficients by 8 to 79 μV/K, while it gave another, Fe₂VAl, a false gap of about 1 eV. Our only test on a doped crystal whose bands overlap by over 0.1 eV in r²SCAN was Cu₃SbSe₄, which is really a semiconductor, and there it missed measured coefficients by up to 370 μV/K."}, "notes": ["BoltzTraP2 interpolated the bands from 188 k-points that symmetry leaves distinct, and misses further points near the edges by about 2 meV.", "The undoped values hang on the gap, and the coefficient above all on the assumption that electrons and holes have the same relaxation time.", "Each mass is that of one parabolic band with as many electrons and the same conductivity or Seebeck coefficient. Those are of the electrons alone, and count the undoped crystal's own among them.", "The values without an axis are for grains of all orientations side by side.", "While one sign of carrier conducts, the coefficient depends on how the relaxation time changes with energy, and not on its length. The second set of values has scattering in proportion to the density of states, which in doped crystals missed measurements by more, nearly always falling short, and sometimes had the wrong sign.", "The highest power factor is sought among the dopings of 10¹⁷ to 10²¹ per cm³ that give the coefficient the carriers' own sign, and leave the Fermi level within 0.5 eV of the gap.", "Doping only moves the Fermi level in the static crystal's bands, which is crude at 10²¹ per cm³. Phonon drag and polarons are left out, and whether the crystal can be so doped or so heated isn't calculated.", "The remaining notes are on the crystal's structure and ground state.", "r²SCAN+rVV10 puts Cu's and Ag's filled d levels too high, so such a compound's gap is typically 0.6 to 1.1 eV too narrow, and can close."], "caution": "Some of these results are doubtful; see the notes after them.", "values": {"net_doping_per_cm3": [1e+18, 1e+19, 1e+20, 1e+21], "seebeck_coefficient_microvolt_per_K": {"300 K": [-324, -151, -45, null], "600 K": [-155, -215, -87, null], "900 K": [-99, -166, -124, null]}, "seebeck_coefficient_with_scattering_by_density_of_states_microvolt_per_K": {"300 K": [-278, -106, -16, null], "600 K": [-187, -165, -37, null], "900 K": [-147, -153, -59, null]}, "seebeck_coefficient_by_axis_microvolt_per_K": {"a": {"300 K": [-327, -152, -45, null], "600 K": [-167, -218, -88, null], "900 K": [-110, -173, -126, null]}, "c": {"300 K": [-318, -147, -44, null], "600 K": [-132, -210, -86, null], "900 K": [-77, -150, -119, null]}}, "conductivity_over_relaxation_time_1e18_per_ohm_m_s": {"300 K": [0.17, 1.6, 14, null], "600 K": [0.59, 1.6, 13, null], "900 K": [1.9, 2.4, 12, null]}, "conductivity_over_relaxation_time_by_axis_1e18_per_ohm_m_s": {"a": {"300 K": [0.17, 1.7, 14, null], "600 K": [0.59, 1.7, 14, null], "900 K": [1.9, 2.5, 13, null]}, "c": {"300 K": [0.17, 1.6, 13, null], "600 K": [0.6, 1.6, 12, null], "900 K": [1.9, 2.4, 11, null]}}, "undoped_seebeck_coefficient_microvolt_per_K": {"300 K": -128, "600 K": -110, "900 K": -88}, "undoped_seebeck_coefficient_with_scattering_by_density_of_states_microvolt_per_K": {"300 K": -175, "600 K": -170, "900 K": -144}, "undoped_seebeck_coefficient_by_axis_microvolt_per_K": {"a": {"300 K": -150, "600 K": -123, "900 K": -100}, "c": {"300 K": -91, "600 K": -83, "900 K": -65}}, "undoped_conductivity_over_relaxation_time_1e18_per_ohm_m_s": {"300 K": 0.031, "600 K": 0.54, "900 K": 1.8}, "undoped_conductivity_over_relaxation_time_by_axis_1e18_per_ohm_m_s": {"a": {"300 K": 0.03, "600 K": 0.54, "900 K": 1.9}, "c": {"300 K": 0.033, "600 K": 0.55, "900 K": 1.8}}, "undoped_carriers_of_each_sign_per_cm3": {"300 K": 1.2e+17, "600 K": 2.4e+18, "900 K": 9e+18}, "fermi_level_above_the_conduction_band_bottom_eV": {"300 K": [-0.03, 0.05, 0.24, null], "600 K": [-0.07, 0.01, 0.22, null], "900 K": [-0.06, -0.02, 0.2, null]}, "conductivity_mass_in_electron_masses": {"300 K": [0.17, 0.17, 0.21, null], "600 K": [0.18, 0.18, 0.21, null], "900 K": [0.2, 0.2, 0.23, null]}, "seebeck_mass_in_electron_masses": {"300 K": [0.29, 0.29, 0.33, null], "600 K": [0.29, 0.3, 0.33, null], "900 K": [0.31, 0.32, 0.34, null]}, "highest_power_factor_over_relaxation_time_1e10_W_per_m_K2_s": {"300 K": 3.8, "600 K": 11, "900 K": 19}, "doping_at_that_power_factor_per_cm3": {"300 K": 1e+19, "600 K": 5e+19, "900 K": 1e+20}, "seebeck_coefficient_at_that_power_factor_microvolt_per_K": {"300 K": -128, "600 K": -126, "900 K": -124}, "gap_of_these_bands_eV": 0.19}, "structure": {"cell": {"a": 6.222, "c": 12.291}, "sites": [["Cu", "4d", 0, 0.5, 0.25], ["Hg", "2a", 0, 0, 0], ["Sn", "2b", 0, 0, 0.5], ["Te", "8i", 0.2476, 0.2476, 0.3574]], "relaxed_in": "r²SCAN+rVV10", "starting_structure": "a calculated one from the Materials Project"}, "ground_state": {"method": "r²SCAN+rVV10", "program": "dft", "energy_above_hull_meV_per_atom": 2, "magnetic_order": "none"}, "notes_on_the_results": {"notes": ["The bands are r²SCAN's, corrected by a fit to HSE06's own levels at 47 k-points. Near the edges the fit misses a point that is left out of it by about 17 meV, on average.", "The bands have a gap of 0.19 eV, against an overlap of 0.24 eV in r²SCAN with spin–orbit coupling. HSE06 was made self-consistent on a thin k-mesh, which can widen a narrow gap by about 0.05 eV.", "Within 0.3 eV of their bottom, the conduction bands have minima at the zone-boundary point k = (0.5, 0.5, 0) (2 valleys) and at Γ (one valley, 0.02 eV higher). Here k is in the reciprocal axes of the conventional cell. Valleys with a barrier of under 15 meV between them count as one.", "If the real crystal has a gap, even HSE06 may leave it too narrow or closed, since the structure was relaxed without one, which can move the bonds that set it.", "The undoped crystal's own electrons and holes change the coefficient by 10 μV/K or more up to 10¹⁹ per cm³ at 600 K and up to 10¹⁹ at 900 K, and the second set's often at heavier doping and lower temperature too. Those values hang on the gap, and on giving electrons and holes the same relaxation time.", "A null Seebeck coefficient at one doping is where the Fermi level would lie over 0.5 eV beyond the gap, which wasn't calculated."]}, "run_times": {"this_property": ["r²SCAN single point, 2 runs (8 atoms): 9 s (36 k-points) and 18 s (392 k-points) on 4 vCPUs (AMD EPYC).", "r²SCAN single point with band energies, 2 runs (8 atoms, 200 k-points): 12 s (bands at 100 k-points) and 48 s (bands at 301 k-points) on 16 vCPUs (AMD EPYC).", "r²SCAN single point with band energies (8 atoms, 200 k-points, bands at 7 k-points): 14 s on 4 vCPUs (AMD EPYC).", "r²SCAN+SOC single point with band energies, 10 runs (8 atoms, 245 k-points): from 44 s (bands at 8 k-points) to 1.8 min (bands at 22 k-points) on 16 vCPUs (AMD EPYC), summing to 15 min.", "Gaussian-process model of a hybrid's correction to the bands, 4 runs: 1 to 3 s each on 4 vCPUs (AMD EPYC), summing to 7 s.", "HSE06+SOC single point with band energies, 3 runs (8 atoms, 16 k-points, light settings): from 8.5 min (bands at 18 k-points) to 9.4 min (bands at 12 k-points) on 16 vCPUs (AMD EPYC), summing to 26 min.", "BoltzTraP2, band interpolation and Boltzmann transport (8 atoms, 8 bands, 188 irreducible k-points): 5 s on 4 vCPUs (AMD EPYC).", "BoltzTraP2, band interpolation and search for valleys (8 atoms, 8 bands, 188 irreducible k-points): 4 s on 4 vCPUs (AMD EPYC).", "Together these used 11 vCPU-hours."]}}